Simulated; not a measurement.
{"formula": "La2Rh4ZnSi3", "space_group": "P-4m2", "property": "relaxed structure and formation energy", "method": {"name": "r²SCAN", "program": "dft", "known_error": "On alloys and other crystals with few anions or none in our tests, it missed measured formation enthalpies by 0.05 eV per atom and volumes by 1.5% on average. Its competing phases and elements may have used any of our builds. Put on one zero, their energies agreed within 0.13 meV per atom in nine of ten, but about one magnetic run in fifty ended in another state."}, "notes": ["A learned potential took the relaxation's first steps, and DFT finished it. No distortion of lower symmetry was looked for, except any that an order of spins or orbitals brings, so the crystal may be unstable against one.", "The hull is built from a list of measured and predicted phases of these elements, in the same method. Most of those were relaxed by a learned potential and then loosely by DFT, which in a few left the potential's cell as it was.", "In our tests the cohesive energies of 22 transition metals missed by 0.4 eV per atom on average, and a compound carries its elements' errors in proportion.", "The states at the Fermi level are averaged over about 0.1 eV.", "A label such as Rh1 counts that element's sites, in the structure's order.", "The formation energy is relative to double hcp La, fcc Rh, hcp Zn and diamond Si.", "Our list of phases has no other structure of this formula, so none was compared."], "values": {"formation_energy_eV_per_atom": -1.002, "energy_above_hull_meV_per_atom": 38, "cohesive_energy_eV_per_atom": 5.51, "band_gap_eV": 0.0, "states_at_fermi_level_per_eV_per_atom": 0.64, "unenhanced_sommerfeld_coefficient_mJ_per_K2_per_mol_of_atoms": 1.51, "density_g_per_cm3": 7.87, "volume_Å3_per_atom": 17.7, "magnetic_order": "none", "dimensions_of_bonding": 3, "is_polar": false, "nearest_neighbours_Å": {"Rh–Si": 2.43, "Rh–Zn": 2.5, "La–Rh": 3.17}, "neighbours": {"La": "8 Rh (4 at 3.17 and 4 at 3.30 Å), 2 Zn at 3.24 Å and 6 Si (2 at 3.24 and 4 at 3.25 Å) [1 more Si at 3.78 Å]", "Rh1 and Rh2": "4 Si at 2.44 Å, 4 Rh at 2.97 Å and 4 La at 3.30 Å", "Rh3": "3 Si (1 at 2.43 and 2 at 2.50 Å), 2 Zn at 2.50 Å and 4 La at 3.17 Å", "Zn": "4 Rh at 2.50 Å, 4 Si at 2.97 Å and 4 La at 3.24 Å", "Si1": "4 Rh at 2.50 Å, 4 Zn at 2.97 Å and 4 La at 3.24 Å [distorted cuboctahedron]", "Si2": "5 Rh (1 at 2.43 and 4 at 2.44 Å) and 4 La at 3.25 Å [1 more La at 3.78 Å]"}, "shortest_distances_of_other_pairs_Å": {"Si–Si": 3.86}, "lowest_mixture_of_other_formulas": [{"formula": "LaRh2Si2", "space_group": "I4/mmm", "share_of_atoms": 0.5, "formation_energy_eV_per_atom": -1.129, "structure_is_from": "the Materials Project"}, {"formula": "LaRh2ZnSi", "space_group": "P4/nmm", "share_of_atoms": 0.5, "formation_energy_eV_per_atom": -0.951, "structure_is_by_analogy": true}], "energy_above_that_mixture_meV_per_atom": 38}, "structure": {"cell": {"a": 4.203, "c": 10.022}, "sites": [["La", "2g", 0, 0.5, 0.2544], ["Rh", "1a", 0, 0, 0], ["Rh", "1b", 0.5, 0.5, 0], ["Rh", "2g", 0, 0.5, 0.6344], ["Zn", "1c", 0.5, 0.5, 0.5], ["Si", "1d", 0, 0, 0.5], ["Si", "2g", 0, 0.5, 0.8768]], "relaxed_in": "r²SCAN", "before_relaxation": {"source": "a calculated one from the Alexandria database", "space_group": "P-4m2", "cell": {"a": 4.214, "c": 10.112}, "sites": [["La", "2g", 0, 0.5, 0.2534], ["Rh", "1a", 0, 0, 0], ["Rh", "1b", 0.5, 0.5, 0], ["Rh", "2g", 0, 0.5, 0.6358], ["Zn", "1c", 0.5, 0.5, 0.5], ["Si", "1d", 0, 0, 0.5], ["Si", "2g", 0, 0.5, 0.8764]]}}, "notes_on_the_results": {"notes": ["No lower state came from starting with parallel or opposed spins."]}, "run_times": {"relaxation_and_ground_state": ["The learned potential PET-MAD, first guess at the structure, which DFT may not use (10 atoms): 14 s on 4 vCPUs (AMD EPYC).", "r²SCAN single point, 11 runs (10 atoms): from 11 s (196 k-points, light settings) to 36 s (486 k-points) on 4 vCPUs, summing to 3.7 min.", "r²SCAN single point, 2 runs (20 atoms, spin-polarised, light settings): 11 s (98 k-points) and 20 s (128 k-points) on 16 vCPUs (AMD EPYC).", "r²SCAN relaxation (10 atoms, 256 k-points, 5 steps): 12 s on 16 vCPUs (AMD EPYC).", "r²SCAN single point with band energies (10 atoms, 256 k-points, bands at 126 k-points): 9 s on 16 vCPUs (AMD EPYC).", "Together these used 30 vCPU-minutes."]}}